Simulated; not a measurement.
{"formula": "MgCo2(PO4)2", "space_group": "P2_1/c", "property": "orbital make-up of the electronic states", "method": {"name": "r²SCAN+U (U = 2.3 eV on Co), with Löwdin's projections of the states", "program": "our DFT code", "known_error": "In our tests on eleven compounds of Cr to Ni, VASP's U, which acts on other orbitals than our DFT code's, gave the d states 1 to 9 points more of the valence edge, in one made the lowest empty state another band's, and moved the d states' centre up by up to 0.4 eV and the anion's p down by up to 0.6 in the five where those were compared, while another choice of orbitals often changes a share by 10 to 60% of itself."}, "notes": ["Our DFT code projects the states on free atoms' orbitals, made orthogonal by Löwdin's method, and our own script averages over energy, so counts and shares are approximate.", "A shell's centre is the mean energy of the middle 80% of its filled states, over all its element's atoms, and its marks are the means around their 10% and 90% points. Its count includes its share of the bonds, so a formally empty shell has one too.", "What a shell has below the lowest energy that is counted, as in the 2s bands of N, O and F, is left out, so its count can be short.", "Energies are from the valence-band top, and states are counted down to −12 eV. A shell may have gaps between its marks, so its centre is a mean and needn't be a level. Weight in a distant band can pull a mark far out, and the centre too.", "The U lowers the filled states of the shell that it acts on and raises the empty ones, so these figures depend on its size.", "The shares of the highest filled and the lowest empty state are means over any states that are degenerate with them. Those within 0.3 eV can differ, since a flatter band nearby can outweigh that state.", "The rest of the states lies in shells that aren't named, such as most elements' outer s, or in no orbital, as between the atoms. Most metals' empty p shells aren't projected on, so their neighbours' counts and shares take in part of that weight.", "The remaining notes are on the crystal's structure and ground state.", "In our tests on oxides, the gap in r²SCAN with a U missed measured ones by 0.5 eV on average, and was about as often too wide as too narrow.", "r²SCAN+U can choose the wrong magnetic order, or give one to a crystal that really has none."], "caution": "The crystal's structure or ground state is in some doubt; see the notes after the results.", "structure": {"cell": {"a": 5.08, "b": 8.299, "c": 8.801, "beta": 120.46}, "sites": [["Mg", "2a", 0, 0, 0], ["Co", "4e", 0.0242, 0.1405, 0.6163], ["P", "4e", 0.3394, 0.6941, 0.3012], ["O", "4e", 0.1909, 0.6369, 0.7415], ["O", "4e", 0.196, 0.5791, 0.141], ["O", "4e", 0.2608, 0.6388, 0.4394], ["O", "4e", 0.3139, 0.1948, 0.1221]], "relaxed_in": "r²SCAN+U (U = 2.3 eV on Co)", "starting_structure": "a calculated one from the Materials Project"}, "values": {"filled_shells": {"Co 3d": {"electrons_per_atom": 7.2, "centre_eV": -2.38, "lower_mark_eV": -5.4, "upper_mark_eV": -0.4}, "P 3p": {"electrons_per_atom": 1.0, "centre_eV": -5.83, "lower_mark_eV": -6.9, "upper_mark_eV": -3.1}, "O 2p": {"electrons_per_atom": 5.1, "centre_eV": -3.64, "lower_mark_eV": -7.0, "upper_mark_eV": -1.1}}, "shares_within_0.3_eV_of_the_valence_band_top_percent": {"Co 3d": 63, "O 2p": 36, "the rest": 1}, "shares_within_0.3_eV_of_the_conduction_band_bottom_percent": {"Co 3d": 89, "O 2p": 6, "P 3p": 1, "the rest": 5}, "shares_of_the_highest_filled_state_percent": {"Co 3d": 63, "O 2p": 36, "the rest": 1}, "shares_of_the_lowest_empty_state_percent": {"Co 3d": 83, "O 2p": 4, "the rest": 13}}, "ground_state": {"method": "r²SCAN+U", "program": "our DFT code", "energy_above_hull_meV_per_atom": 0, "magnetic_order": "antiferromagnetic"}, "notes_on_the_results": {"notes": ["The remaining notes are on the crystal's structure and ground state.", "The electrons with a U may settle in several states, and this is the lowest that a search found in this cell."]}, "run_times": {"this_property": ["Our DFT code, r²SCAN+U single point with density of states (52 atoms, 3×3×3 k-mesh, 7×7×7 k-mesh for the density of states, spin-polarised): 3.2 min on 16 vCPUs (AMD EPYC)."]}}